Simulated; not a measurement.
{"formula": "LaMnAl4", "space_group": "Pmma", "property": "plasma frequency and Fermi velocity", "method": {"name": "r²SCAN", "program": "The DFT code and BoltzTraP2 26.3.1", "known_error": "In our tests on 28 metals, its plasma frequencies missed the measured ones by 13% in the median and were mostly too high, most of all in the magnets Fe and FeSn, at 1.7 and 2.6 times the measured."}, "notes": ["BoltzTraP2 interpolated the bands from 1050 irreducible k-points. The sums over the Fermi surface are at 300 K, without spin–orbit coupling. The plasma frequency is Drude's, unscreened. All electrons are taken to have one mean free path λ, which isn't calculated. Correlations that make electrons heavier are left out.", "These are the figures of the magnetic order that is given, and can change much with that order.", "The remaining notes are on the crystal's structure and ground state.", "r²SCAN can give a metal moments that are too large, or that the real one lacks, and can choose the wrong order."], "values": {"plasma_frequency_eV": 2.05, "rms_fermi_velocity_1e5_m_per_s": 3.26, "resistivity_times_mean_free_path_1e-16_ohm_m2": 42.0, "lowest_plasma_frequency_eV": 1.69, "highest_plasma_frequency_eV": 2.44, "resistivity_times_mean_free_path_along_best_axis_1e-16_ohm_m2": 32.0, "resistivity_times_mean_free_path_along_worst_axis_1e-16_ohm_m2": 59.8}, "structure": {"cell": {"a": 7.817, "b": 4.123, "c": 7.034}, "sites": [["La", "2e", 0.25, 0, 0.3811], ["Mn", "2e", 0.25, 0, 0.8015], ["Al", "2a", 0, 0, 0], ["Al", "2f", 0.25, 0.5, 0.0401], ["Al", "4j", 0.0639, 0.5, 0.7041]], "relaxed_in": "r²SCAN", "starting_structure": "a calculated one from the Alexandria database"}, "ground_state": {"method": "r²SCAN", "program": "dft", "energy_above_hull_meV_per_atom": 63, "magnetic_order": "antiferromagnetic"}, "notes_on_the_results": {"notes": ["The plasma frequency is 2.44 eV along b, 1.94 along a and 1.69 along c, with a root mean square of 2.05. On their own k-mesh, these sums have 0.29 states per eV and atom at the Fermi level.", "The resistivity times λ is 32.0 × 10⁻¹⁶ Ω m² along b, 42.6 along a and 59.8 along c, with a harmonic mean of 42.0."]}, "run_times": {"this_property": ["r²SCAN single point with band energies, 8 runs (12 atoms, 400 k-points, spin-polarised): from 27 s (bands at 168 k-points) to 81 s (bands at 525 k-points) on 16 vCPUs, summing to 6.2 min.", "BoltzTraP2, band interpolation and Boltzmann transport, 4 runs (12 atoms, 10 bands): from 4 s (69 irreducible k-points) to 10 s (1,050 irreducible k-points) on 4 vCPUs (AMD EPYC), summing to 23 s.", "Together these used 1.7 vCPU-hours."]}}